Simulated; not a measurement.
{"material": "Pm-3m ScAl₃(111) on P6₃/mmc Pm(0001)", "family": "joints between two conductors", "design": {"substrate": "Pm", "film": "ScAl3", "fit": 1}, "method": "One abrupt interface between two stoichiometric slabs in vacuum, at 0 K, with the film strained to the substrate. Indices are on the axes of each space group's standard setting. Each crystal was relaxed beforehand in r²SCAN+rVV10 in VASP. The learned potential PET-MAD ranked its faces and endings, and with D3 chose the arrangement, and but for magnetic metals and some other magnets set the film's thinning and inner displacements and each slab's far face, which DFT holds as they are. r²SCAN+rVV10 in our DFT code (PAW, 480 eV, dipole correction) relaxed up to 6 Å on each side of the interface, and the same atoms of each slab alone, for up to three pairs of endings. The values are those of the pair with the highest work of separation less the cost of its two cuts, which is the potential's less what the bare slabs gain in DFT.", "check_against_measurements": {"summary": "The works were compared with published values for 30 pairs. The 6 pairs of solid elements, whose values rest on estimated surface energies, were 0.27 J/m² off (root mean square), but the 24 of a metal on a carbide, nitride or boride, mostly measured as liquid drops and then raised by 28% (the median by which the solid metals' calculated surface energies exceed their liquids' measured surface tensions), were 1.3 J/m² too high on average, and their differences hardly beat predicting none (1.15 against 1.26 J/m²). The work functions of 41 faces, nearly all of elements, were 0.31 eV off, and 0.11 eV too low on average. Works between other compounds, and the distance, are unchecked. About a fifth of the library was added after this comparison: most of its magnets, ordered alloys and semimetals, every crystal of over 24 atoms, and those with Pr, Nd or a noble gas.", "properties": {"work of separation": {"bar": "missed, with an error in a change of 1.18 J/m², against a bar of 0.45 and 1.44 for predicting no change", "least_change_taken_as_resolved": "1.45 J/m²"}, "contact potential": {"bar": "missed, with an error in a change of 0.41 eV, against a bar of 0.30 and 0.82 for predicting no change", "least_change_taken_as_resolved": "0.45 eV"}}}, "warnings": ["The 4f electrons of Pm are held in the core, as for a trivalent atom, by pslibrary's PAW files with an added f projector that was set by agreement with VASP.", "Nothing tests how far the two crystals would react in time, or whether this interface could be grown. Other faces, endings or oxygen contents can give very different values."], "caution": "Some of these results are doubtful; see the notes after them.", "substrate": {"formula": "Pm", "space_group": "P6_3/mmc", "lattice_lengths_A": [3.66, 3.66, 11.747], "face": "(0001)", "cells_in_the_ending": 1, "outer_planes_before_relaxing": "Pm, Pm at 2.9 Å", "bare_work_function_eV": 3.36}, "film": {"formula": "ScAl3", "space_group": "Pm-3m", "lattice_lengths_A": [4.079, 4.079, 4.079], "face": "(111)", "cells_in_the_ending": 1, "outer_planes_before_relaxing": "ScAl₃, ScAl₃ at 2.4 Å", "on_the_relaxed_bare_face": "each element's outermost atom lies at a depth of 0.0 Å for Al and 0.2 Å for Sc", "note": "The lattice lengths are the unstrained crystal's, and the bare levels the strained film's.", "bare_work_function_eV": 4.42}, "fit": "3 cells of ScAl₃(111) on 7 of Pm(0001), with [11-2] along [5-4-10], in 81.2 Å² and 88 atoms; the film is strained by −3.1% and −3.1% in the plane and +1.4% along its normal", "values": {"work_of_separation_J_per_m2": 2.42, "shortest_distance_across_A": 2.98, "contact_potential_eV": 1.06}, "standard_errors": {}, "definitions": {"work_of_separation_J_per_m2": "The energy to part the interface into two relaxed slabs, with the film still strained.", "shortest_distance_across_A": "The shortest distance between an atom of the substrate and one of the film.", "contact_potential_eV": "The film's work function less the substrate's, on the bare faces that join."}, "search": ["the learned potential PET-MAD, with D3's dispersion, relaxed 32 placings, and has a work of separation of 2.23 J/m² for this one", "Pm ends, before relaxing and in one cell of its face, in Pm, Pm at 2.9 Å", "ScAl₃ ends, before relaxing and in one cell of its face, in ScAl₃, ScAl₃ at 2.4 Å", "the potential has no spin, and was given La in place of Pm"], "other_endings": [], "bonding": "shortest distance across 2.98 Å (Al–Pm, the film's atom first); contacts within 1.17 times their covalent radii and 0.7 Å of both atoms' shortest: Al–Pm 20.9 per nm² at 2.98–3.60 Å, Sc–Pm 3.7 per nm² at 3.21–3.26 Å", "structure": {"cell_A": [[-1.83, 9.51, 0.0], [-7.321, -6.34, 0.0], [0.0, 0.0, 34.56]], "symbols": "Pm Pm Pm Pm Pm Pm Pm Pm Pm Pm Pm Pm Pm Pm Pm Pm Pm Pm Pm Pm Pm Pm Pm Pm Pm Pm Pm Pm Sc Al Al Al Sc Al Al Al Sc Al Al Al Sc Al Al Al Sc Al Al Al Sc Al Al Al Sc Al Al Al Sc Al Al Al Sc Al Al Al Sc Al Al Al Sc Al Al Al Sc Al Al Al Sc Al Al Al Sc Al Al Al Sc Al Al Al", "substrate_atoms": 28, "positions_from_the_learned_potential_A": [[-5.48, -1.06, 6.63], [-5.47, -3.18, 9.49], [-5.33, -0.87, 12.59], [-0.81, 3.86, 15.2], [-7.31, 2.11, 6.63], [-7.3, -0.01, 9.49], [-7.19, 2.27, 12.5], [-2.4, 6.84, 15.69], [-3.65, 2.11, 6.63], [-3.64, -0.01, 9.49], [-3.45, 2.19, 12.53], [-5.93, 0.76, 15.59], [-5.48, 5.28, 6.63], [-5.47, 3.16, 9.49], [-5.24, 5.38, 12.33], [-6.45, -5.51, 15.58], [-7.31, -4.23, 6.63], [-9.13, 3.16, 9.49], [-7.07, -4.14, 12.65], [-2.51, 0.57, 15.17], [-1.82, 5.28, 6.63], [-1.81, 3.16, 9.49], [-1.58, 5.38, 12.54], [-4.48, 3.94, 15.23], [-1.82, -1.06, 6.63], [-3.64, 6.33, 9.49], [-1.68, -1.0, 12.65], [-4.36, -2.51, 15.49], [-2.58, 2.72, 27.81], [-6.23, -0.44, 27.93], [-3.5, 0.09, 27.93], [-5.32, 2.18, 27.93], [-5.63, 3.78, 25.42], [-3.8, 1.66, 25.49], [-6.53, 1.14, 25.49], [-2.88, 4.32, 25.49], [-5.01, 0.61, 23.09], [-1.35, 3.78, 23.09], [-4.1, 3.25, 23.09], [-2.27, 1.14, 23.09], [-2.58, 2.72, 20.66], [-6.23, -0.46, 20.72], [-3.5, 0.09, 20.66], [-5.3, 2.22, 20.71], [-5.65, 3.8, 18.35], [-3.8, 1.72, 18.04], [-6.58, 1.18, 18.49], [-2.83, 4.33, 18.09], [-4.41, -2.56, 27.81], [-0.74, 0.62, 27.93], [-7.17, 4.31, 27.93], [-7.15, -3.1, 27.93], [-7.46, -1.5, 25.42], [-5.63, -3.62, 25.49], [-1.04, 2.19, 25.49], [-4.71, -0.97, 25.49], [-6.84, -4.67, 23.09], [-3.18, -1.5, 23.09], [-5.93, -2.03, 23.09], [-5.93, 5.37, 23.09], [-4.4, -2.56, 20.66], [-0.76, 0.62, 20.7], [-7.14, 4.32, 20.71], [-7.15, -3.1, 20.65], [-7.43, -1.48, 18.34], [-5.67, -3.66, 18.21], [-1.06, 2.16, 18.09], [-4.72, -0.89, 18.21], [-8.07, 1.67, 27.81], [-4.4, 4.85, 27.93], [-1.67, 5.37, 27.93], [-3.49, 7.46, 27.93], [-1.97, -0.45, 25.42], [-1.97, 6.95, 25.49], [-4.7, 6.42, 25.49], [-8.37, 3.26, 25.49], [-3.18, 5.89, 23.09], [-6.85, 2.72, 23.09], [-2.27, 8.53, 23.09], [-7.76, 0.08, 23.09], [-8.06, 1.68, 20.86], [-4.38, 4.85, 20.65], [-1.64, 5.34, 20.73], [-3.51, 7.49, 20.74], [-1.97, -0.47, 18.35], [-1.94, 6.95, 18.6], [-4.63, 6.39, 18.18], [-8.39, 3.19, 18.47]], "relaxed_positions_A": [[-5.48, -1.06, 6.63], [-5.47, -3.18, 9.49], [-5.56, -1.06, 12.44], [-0.07, 4.34, 15.26], [-7.31, 2.11, 6.63], [-7.3, -0.01, 9.49], [-7.38, 2.16, 12.51], [-1.95, 7.38, 15.45], [-3.65, 2.11, 6.63], [-3.64, -0.01, 9.49], [-3.73, 2.15, 12.45], [-5.46, 1.12, 15.46], [-5.48, 5.28, 6.63], [-5.47, 3.16, 9.49], [-5.52, 5.34, 12.42], [-5.63, -5.12, 15.41], [-7.31, -4.23, 6.63], [-9.13, 3.16, 9.49], [-7.39, -4.2, 12.42], [-1.84, 1.09, 15.23], [-1.82, 5.28, 6.63], [-1.81, 3.16, 9.49], [-1.89, 5.3, 12.45], [-3.79, 4.27, 15.26], [-1.82, -1.06, 6.63], [-3.64, 6.33, 9.49], [-1.92, -1.01, 12.43], [-3.73, -2.06, 15.35], [-1.96, 3.14, 27.72], [-5.6, -0.02, 27.83], [-2.88, 0.5, 27.83], [-4.7, 2.6, 27.83], [-5.0, 4.2, 25.33], [-3.18, 2.08, 25.39], [-5.91, 1.55, 25.39], [-2.26, 4.73, 25.39], [-4.39, 1.03, 22.99], [-0.73, 4.2, 22.99], [-3.48, 3.67, 22.99], [-1.64, 1.56, 22.99], [-1.94, 3.14, 20.56], [-5.61, -0.04, 20.63], [-2.88, 0.51, 20.56], [-4.68, 2.63, 20.6], [-5.02, 4.21, 18.26], [-3.2, 2.13, 17.98], [-5.94, 1.59, 18.37], [-2.21, 4.73, 18.01], [-3.79, -2.14, 27.72], [-0.11, 1.04, 27.83], [-6.54, 4.73, 27.83], [-6.53, -2.69, 27.83], [-6.83, -1.09, 25.33], [-5.01, -3.2, 25.39], [-0.42, 2.61, 25.39], [-4.09, -0.55, 25.39], [-6.22, -4.26, 22.99], [-2.56, -1.09, 22.99], [-5.31, -1.62, 22.99], [-5.3, 5.79, 22.99], [-3.78, -2.14, 20.54], [-0.13, 1.03, 20.59], [-6.52, 4.73, 20.61], [-6.52, -2.69, 20.57], [-6.8, -1.08, 18.27], [-5.04, -3.23, 18.05], [-0.43, 2.58, 17.97], [-4.11, -0.48, 18.06], [-7.45, 2.09, 27.72], [-3.77, 5.27, 27.83], [-1.05, 5.79, 27.83], [-2.87, 7.88, 27.83], [-1.34, -0.03, 25.33], [-1.35, 7.36, 25.39], [-4.08, 6.84, 25.39], [-7.75, 3.68, 25.39], [-2.56, 6.31, 22.99], [-6.22, 3.14, 22.99], [-1.65, 8.95, 22.99], [-7.13, 0.5, 22.99], [-7.43, 2.09, 20.71], [-3.76, 5.27, 20.56], [-1.03, 5.77, 20.61], [-2.88, 7.9, 20.63], [-1.36, -0.05, 18.25], [-1.3, 7.37, 18.36], [-4.01, 6.81, 18.03], [-7.77, 3.6, 18.29]], "largest_force_eV_per_A": 0.072}, "notes_on_the_results": {"warnings": ["The joined cell has rearranged, moving an atom of Pm in Pm by 2.3 Å, and another search could end elsewhere.", "Alone, the slab of Pm has rearranged, moving an atom of Pm by 2.1 Å, much as in the joined cell. Its bare levels are that slab's, and the work is measured against it."]}, "run_times": ["structure search with the learned potential PET-MAD and D3 (88 atoms): 177 s on 16 vCPUs (AMD EPYC).", "r²SCAN+rVV10 relaxation of a slab in our DFT code, 3 runs (60 to 88 atoms): 49 to 422 s each on 16 vCPUs (Intel Xeon).", "r²SCAN+rVV10 single point of a slab in our DFT code, 3 runs (28 to 88 atoms): 39 to 143 s each on 16 vCPUs (Intel Xeon).", "r²SCAN+rVV10 relaxation of a slab in our DFT code (28 atoms): 363 s on 16 vCPUs (Intel Xeon)."]}